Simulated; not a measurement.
{"formula": "RbMnTiSe3", "space_group": "P2_1/m", "property": "effective masses", "method": {"name": "r²SCAN+rVV10 without spin–orbit coupling or phonons, as the bare bands' conductivity masses, averaged over each edge's carriers at 300 K", "program": "The DFT code and BoltzTraP2 26.3.1", "known_error": "We have no test on magnets or on bands as narrow as its holes', whose masses depend strongly on the functional, and whose real carriers often hop as small polarons."}, "notes": ["A carrier's mass is the harmonic mean over directions.", "The distance to the next band is the least at one k-point, among the states within 0.1 eV of the edge.", "The moments are held in their order, which a real crystal may have lost at 300 K. Another order, even of nearly the same energy, can halve or double a heavy mass.", "Values are capped at 50 mₑ. A heavier mass is only rough, and the interpolation's noise can make it far too light.", "The remaining notes are on the crystal's structure and ground state.", "Without a U, the gap in r²SCAN+rVV10 of a compound with moments on an open d shell can be several times too narrow.", "r²SCAN+rVV10 can choose the wrong magnetic order, or give one to a crystal that really has none."], "caution": "Some of these results are doubtful; see the notes after them.", "values": {"electron_mass_mₑ": 1.3, "electron_masses_by_direction_mₑ": {"along a": 0.46, "along b": 6.1, "normal to the ab plane": 28}, "electron_density_of_states_mass_mₑ": 2.8, "effective_density_of_conduction_states_at_300_K_per_cm3": 1.2e+20, "distance_to_the_next_conduction_band_of_its_spin_eV": 0.0, "hole_mass_mₑ": 4.8, "hole_masses_by_direction_mₑ": {"along b": 1.7, "at 3° from a": 32, "at 3° from the normal to the ab plane": "over 50"}, "hole_density_of_states_mass_mₑ": 8.5, "effective_density_of_valence_states_at_300_K_per_cm3": 6.2e+20, "distance_to_the_next_valence_band_of_its_spin_eV": 0.12}, "structure": {"cell": {"a": 3.875, "b": 10.187, "c": 7.822, "beta": 103.23}, "sites": [["Rb", "2e", 0.2411, 0.25, 0.5043], ["Mn", "2e", 0.4973, 0.25, 0.0663], ["Ti", "2a", 0, 0, 0], ["Se", "2e", 0.9113, 0.25, 0.8685], ["Se", "4f", 0.379, 0.5447, 0.7683]], "relaxed_in": "r²SCAN+rVV10", "starting_structure": "a calculated one from the Alexandria database"}, "ground_state": {"method": "r²SCAN+rVV10", "program": "dft", "energy_above_hull_meV_per_atom": 37, "magnetic_order": "antiferromagnetic"}, "notes_on_the_results": {"notes": ["Holes: 1.68 mₑ along b, 32.4 at 3° from a and 230 at 3° from the normal to the ab plane, with a harmonic mean of 4.76. Their density-of-states mass, with all bands and valleys, is 8.52 mₑ. At the edge's own wavevector, the next band of its spin lies 0.36 eV lower. Among the states within 0.1 eV of the edge, that vertical distance falls to about 0.12 eV.", "The gap of these bands, 0.55 eV, is well under HSE06's, 1.62, but HSE06 can overstate the gaps of such compounds, so either may be the nearer.", "The real crystal may be a metal, without these band edges.", "The magnetic cell is twice as large as the crystal's primitive cell. That folds the bands, so the next band can be the same one, brought from another wavevector.", "The remaining notes are on the crystal's structure and ground state.", "The crystal's relaxation began in space group Cmcm with 12 atoms in the primitive cell, and didn't keep that symmetry."]}, "run_times": {"this_property": ["r²SCAN+rVV10 single point with band energies, 6 runs (24 atoms, 60 k-points, spin-polarised): from 34 s (bands at 1 k-point) to 9.5 min (bands at 320 k-points) on 16 vCPUs, summing to 21 min.", "BoltzTraP2, band interpolation and Boltzmann transport (24 atoms, 16 bands, 518 irreducible k-points): 4 s on 4 vCPUs (AMD EPYC).", "Together these used 5.7 vCPU-hours."]}}